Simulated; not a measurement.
{"formula": "Pd2Cu2Ag7", "space_group": "C2/m", "property": "orbital make-up of the electronic states", "method": {"name": "r²SCAN, with Löwdin's projections of the states", "program": "our DFT code", "known_error": "In our tests on 61 crystals, our DFT code and VASP agreed within 0.05 eV on a centre and 1 point on a share nine times in ten, but another choice of orbitals often changes a share by 10 to 60% of itself, and typically moves a centre by 0.1 eV, or by 0.3 for an early metal's d and 0.7 for a metal's p."}, "notes": ["Our DFT code projects the states on free atoms' orbitals, made orthogonal by Löwdin's method, and our own script averages over energy, so counts and shares are approximate.", "A shell's centre is the mean energy of the middle 80% of its filled states, over all its element's atoms, and its marks are the means around their 10% and 90% points. Its count includes its share of the bonds, so a formally empty shell has one too.", "Energies are from the Fermi level, and states are counted down to −12 eV. A shell may have gaps between its marks, so its centre is a mean and needn't be a level. Weight in a distant band can pull a mark far out, and the centre too.", "Densities of states are of both spins, and are converged to about 5%, except beside narrow peaks and in dips. Those at the Fermi level are averaged over about 0.1 eV, so beside a steep edge they take in its tail."], "caution": "Some of these results are doubtful; see the notes after them.", "values": {"filled_shells": {"Pd 4d": {"electrons_per_atom": 9.5, "centre_eV": -2.45, "lower_mark_eV": -5.0, "upper_mark_eV": -1.1}, "Cu 3d": {"electrons_per_atom": 9.8, "centre_eV": -2.36, "lower_mark_eV": -3.9, "upper_mark_eV": -1.5}, "Ag 4d": {"electrons_per_atom": 9.9, "centre_eV": -4.62, "lower_mark_eV": -5.8, "upper_mark_eV": -2.9}}, "states_at_the_fermi_level_per_eV_per_atom": 0.27, "mean_states_per_eV_per_atom_in_ranges_from_the_fermi_level": {"−1.5 to 0 eV": 0.58, "−0.3 to 0 eV": 0.28, "0 to 0.3 eV": 0.27, "0 to 1.5 eV": 0.27}, "shares_at_the_fermi_level_percent": {"Pd 4d": 16, "Ag 4d": 10, "Cu 3d": 7, "the rest": 67}, "states_at_the_fermi_level_per_eV_per_atom_of_its_element": {"Pd 4d": 0.25, "Cu 3d": 0.1, "Ag 4d": 0.043}}, "structure": {"cell": {"a": 7.15, "b": 7.625, "c": 6.759, "beta": 103.3}, "sites": [["Pd", "4i", 0.4051, 0, 0.6568], ["Cu", "4g", 0, 0.3295, 0], ["Ag", "2c", 0, 0, 0.5], ["Ag", "4i", 0.1564, 0, 0.9193], ["Ag", "8j", 0.2367, 0.3114, 0.7037]], "relaxed_in": "r²SCAN", "starting_structure": "a calculated one from the Alexandria database"}, "ground_state": {"method": "r²SCAN", "program": "our DFT code", "energy_above_hull_meV_per_atom": 103, "magnetic_order": "none"}, "notes_on_the_results": {"notes": ["Within 1.5 eV of the Fermi level the density of states, per eV and atom and averaged over about 0.1 eV, is highest (1.40) at the lower end of that range. Within 1.5 eV of the Fermi level it is lowest (0.27) at +0.15 eV.", "The rest of the states lies in shells that aren't named, such as most elements' outer s, or in no orbital, as between the atoms. At the Fermi level it is so large that the named shells are a poor description. Most metals' empty p shells aren't projected on, so their neighbours' counts and shares take in part of that weight."]}, "run_times": {"this_property": ["Our DFT code, r²SCAN single point with density of states (11 atoms, 294 k-points, 1,690-point k-mesh for the density of states): 28 s on 16 vCPUs (AMD EPYC)."]}}